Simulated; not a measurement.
{"formula": "MgTi2O5", "space_group": "P2_1", "property": "large polarons", "method": {"name": "r²SCAN, by Fröhlich's model and Feynman's solution of it, from the band masses, the Born charges and the vibrations at Γ", "program": "dft", "known_error": "In our tests on six simple semiconductors and halides, the electrons' coupling lay within 20% of the value that follows from measurements in five (listed by Devreese, arXiv:cond-mat/0004497) and was half of it in CuCl (whose measured phonon we took from memory), and holes, edges of d or f bands and compounds of Pb, Bi or Po weren't tested."}, "notes": ["Masses are in electron masses, at the polar phonons' energy from each band edge, and α is the Fröhlich coupling. The model leaves out short-range forces, which can trap a carrier whatever its α.", "Here k is in the reciprocal vectors of the cell that is given.", "The remaining notes are on the crystal's structure and ground state.", "In a wide-gap oxide of Ti, V, Nb, Ta, Mo or W, the gap in r²SCAN is typically 0 to 15% below the measured edge of absorption, by our tests."], "values": {"electron_frohlich_coupling": 4.41, "electron_polaron_binding_meV": 411, "electron_polaron_mass_m_e": null, "hole_frohlich_coupling": 3.8, "hole_polaron_binding_meV": 356, "hole_polaron_mass_m_e": null, "mean_longitudinal_polar_phonon_meV": 88}, "structure": {"cell": {"a": 5.215, "b": 9.976, "c": 10.534, "beta": 96.55}, "sites": [["Mg", "2a", 0.0117, 0.0009, 0.3967], ["Mg", "2a", 0.2316, 0.817, 0.9525], ["Mg", "2a", 0.3398, 1, 0.7331], ["Ti", "2a", 0.1024, 0.3174, 0.3765], ["Ti", "2a", 0.1094, 0.6823, 0.3776], ["Ti", "2a", 0.2237, 0.1882, 0.9571], ["Ti", "2a", 0.3194, 0.4984, 0.9359], ["Ti", "2a", 0.4449, 0.3125, 0.711], ["Ti", "2a", 0.4452, 0.6927, 0.7101], ["O", "2a", 0.0289, 0.0034, 0.5911], ["O", "2a", 0.0713, 0.6267, 0.9827], ["O", "2a", 0.0979, 0.3662, 0.9835], ["O", "2a", 0.1387, 0.1807, 0.7741], ["O", "2a", 0.1482, 0.8183, 0.7633], ["O", "2a", 0.1795, 0.3147, 0.5664], ["O", "2a", 0.1919, 0.6857, 0.5622], ["O", "2a", 0.2603, 0.1397, 0.3515], ["O", "2a", 0.2624, 0.8644, 0.3486], ["O", "2a", 0.2878, 0.5032, 0.7497], ["O", "2a", 0.4044, 0.3659, 0.3159], ["O", "2a", 0.4051, 0.0079, 0.9306], ["O", "2a", 0.4137, 0.6377, 0.3186], ["O", "2a", 0.4787, 0.1816, 0.1059], ["O", "2a", 0.4902, 0.8202, 0.1088]], "relaxed_in": "r²SCAN", "starting_structure": "a calculated one from the Materials Project"}, "ground_state": {"method": "r²SCAN", "program": "dft", "energy_above_hull_meV_per_atom": 0, "magnetic_order": "none"}, "notes_on_the_results": {"notes": ["ε∞ is 4.67 and ε₀ is 22.8, and 1/ε∞ − 1/ε₀, as a mean over directions, is 0.170. The longitudinal polar modes that screen most lie between 55 and 109 meV.", "Electrons, at the zone-boundary point k = (0.5, 0, −0.5): the conductivity mass is 3.0, and α uses ⟨√m⟩² = 4.2. Summed over the polar modes, α is 4.41, and with a mean phonon of 87 meV the length √(ħ/2mω) is 3.2 Å. The polaron is bound by 411 meV, and its mass is 16. With the band's anisotropy, the coupling adds to the polaron's mass, to first order, as α = 6.61 would in a round band. By direction and band, the masses run from about 1.0 to 27 or more, so one mass stands for them only roughly. The polaron's mass counts as no value, since at so strong a coupling it rises steeply with any error in α, and the carrier may trap itself. Many carriers would lie further from the edge than the band was followed, so the conductivity mass and the polaron's mass are rough.", "Holes, at Γ: the conductivity mass is 4.2, and α uses ⟨√m⟩² = 3.3. Summed over the polar modes, α is 3.80, and with a mean phonon of 89 meV the length √(ħ/2mω) is 3.6 Å. The polaron is bound by 356 meV, and its mass is 15. With the band's anisotropy, the coupling adds to the polaron's mass, to first order, as α = 5.50 would in a round band. By direction and band, the masses run from about 0.71 to 14 or more, so one mass stands for them only roughly. The polaron's mass counts as no value, since at so strong a coupling it rises steeply with any error in α, and the carrier may trap itself. Many carriers would lie further from the edge than the band was followed, so the conductivity mass and the polaron's mass are rough. Another valley at a point near k = (0.5, 0.49, 0), 0.13 eV further from the gap, is left out.", "Each band within 0.12 eV of an edge is calculated out to 0.4 Å⁻¹ from it, and interpolated smoothly between the calculated directions. The conductivity mass is from the carriers' mean squared speed in those bands, by Boltzmann's weights. Their kT is set to two fifths of the phonons' energy, so that a parabolic band's current would be carried at that energy.", "For the coupling and the range of masses, a band is taken as a parabola in each direction, which understates α and the polaron's mass where it flattens further out. Where it doesn't reach the phonons' energy, the parabola is fitted where it comes nearest to that, and is rough. In the coupling, a split-off band counts by its Boltzmann factor at 300 K, or is left out if it's over 0.04 eV away and flat in some direction. A polaron's mass is the conductivity mass times the factor that Feynman's whole solution gives for the ellipsoid that best fits its band."]}, "run_times": {"this_property": ["r²SCAN DFPT Γ-point phonons, permittivity and Born charges with their ground state (48 atoms, 20 k-points, further k-points of its own for the field's response): 8.4 min on 16 vCPUs (Intel Xeon).", "r²SCAN single point with band energies, 5 runs (48 atoms, 20 k-points): from 12 s (bands at 15 k-points) to 86 s (bands at 105 k-points) on 16 vCPUs, summing to 3.9 min.", "Together these used 3.3 vCPU-hours."]}}